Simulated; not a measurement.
{"formula": "W3Al4Ge2", "space_group": "C2", "property": "orbital make-up of the electronic states", "method": {"name": "r²SCAN, with Löwdin's projections of the states", "program": "our DFT code", "known_error": "In our tests on 61 crystals, our DFT code and VASP agreed within 0.05 eV on a centre and 1 point on a share nine times in ten, but another choice of orbitals often changes a share by 10 to 60% of itself, and typically moves a centre by 0.1 eV, or by 0.3 for an early metal's d and 0.7 for a metal's p."}, "notes": ["Our DFT code projects the states on free atoms' orbitals, made orthogonal by Löwdin's method, and our own script averages over energy, so counts and shares are approximate.", "A shell's centre is the mean energy of the middle 80% of its filled states, over all its element's atoms, and its marks are the means around their 10% and 90% points. Its count includes its share of the bonds, so a formally empty shell has one too.", "Energies are from the Fermi level, and states are counted down to −17 eV. A shell may have gaps between its marks, so its centre is a mean and needn't be a level. Weight in a distant band can pull a mark far out, and the centre too.", "Densities of states are of both spins, and are converged to about 5%, except beside narrow peaks and in dips. Those at the Fermi level are averaged over about 0.1 eV, so beside a steep edge they take in its tail.", "The rest of the states lies in shells that aren't named, such as most elements' outer s, or in no orbital, as between the atoms. Most metals' empty p shells aren't projected on, so their neighbours' counts and shares take in part of that weight.", "These states are calculated without spin–orbit coupling, which would split W 5d."], "values": {"filled_shells": {"W 5d": {"electrons_per_atom": 5.3, "centre_eV": -2.47, "lower_mark_eV": -5.8, "upper_mark_eV": -0.8}, "Al 3p": {"electrons_per_atom": 2.1, "centre_eV": -4.09, "lower_mark_eV": -9.7, "upper_mark_eV": -1.2}, "Ge 4s": {"electrons_per_atom": 1.2, "centre_eV": -9.12, "lower_mark_eV": -11.7, "upper_mark_eV": -3.2}, "Ge 4p": {"electrons_per_atom": 2.8, "centre_eV": -4.22, "lower_mark_eV": -7.9, "upper_mark_eV": -1.4}}, "states_at_the_fermi_level_per_eV_per_atom": 0.28, "mean_states_per_eV_per_atom_in_ranges_from_the_fermi_level": {"−1.5 to 0 eV": 0.49, "−0.3 to 0 eV": 0.28, "0 to 0.3 eV": 0.36, "0 to 1.5 eV": 0.3}, "shares_at_the_fermi_level_percent": {"W 5d": 78, "Al 3p": 12, "Ge 4p": 4, "Ge 4s": 1, "the rest": 5}, "states_at_the_fermi_level_per_eV_per_atom_of_its_element": {"W 5d": 0.64, "Al 3p": 0.073, "Ge 4s": 0.015, "Ge 4p": 0.048}}, "structure": {"cell": {"a": 4.826, "b": 8.36, "c": 6.69, "beta": 90.14}, "sites": [["W", "2a", 0, 0, 0], ["W", "4c", 0.2265, 0.7728, 0.6594], ["Al", "2a", 0, 0.3332, 0], ["Al", "2a", 0, 0.666, 0], ["Al", "4c", 0.2363, 0.1026, 0.6691], ["Ge", "4c", 0.2287, 0.44, 0.6705]], "relaxed_in": "r²SCAN", "starting_structure": "a calculated one from the Materials Project"}, "ground_state": {"method": "r²SCAN", "program": "our DFT code", "energy_above_hull_meV_per_atom": 39, "magnetic_order": "none"}, "notes_on_the_results": {"notes": ["Within 1.5 eV of the Fermi level the density of states, per eV and atom and averaged over about 0.1 eV, is highest (0.90) at the lower end of that range. Within 1.5 eV of the Fermi level it is lowest (0.004) at the upper end of that range."]}, "run_times": {"this_property": ["Our DFT code, r²SCAN single point with density of states (9 atoms, 486 k-points, 2,560-point k-mesh for the density of states): 51 s on 16 vCPUs (AMD EPYC)."]}}